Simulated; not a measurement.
{"subject": "A step of wet etching: the Si–O bond of Si(CH₃)(OH)₂–OSiH₃, attacked in water by HF, with no further water molecules", "context": "The cluster is a free molecule that stands for one site of a low-k organosilicate, with no lattice to hold it. The etchant is met in dilute HF. Clusters and etchants are crossed systematically, so this needn't be a workable etch, and one step's rate isn't a film's etch rate.", "cluster_smiles": "C[Si:1](O)(O)[O:2][SiH3]", "etchant_smiles": "[FH:3]", "numbered_atoms": "1 is the centre, 2 leaves it, and 3 or an atom like it attacks. Protons on N, O, S and halogens are free to move, so the names are of the starting forms.", "total_charge": 0, "method": {"search": "A learned potential (OrbMol-v2), with a correction for the solvent that we fitted to DFT, searched at random for the complexes, intermediates and saddles, with protons passing directly or by way of the other molecules. It kept only paths on which the named etchant breaks the named bond, though a water may bind the centre too, and which leave the cluster's other bonds whole. So an attack by another of the molecules, on another bond or on a capping group may be faster. Most of that search ran on a quicker network that we taught to copy the potential, which then refined the lowest. All structures are closed shells, so no path by way of radicals, or of the solid's own electrons and holes, was searched.", "structures_and_vibrations": "B3LYP-D4 in PySCF, in a C-PCM continuum of water with SMD's radii (but at least 2 Å for metals), then converged the lowest candidates, followed each saddle downhill to both its ends by relaxations in short steps, and gave the vibrations, by differences of its forces. Its basis is def2-SVP on H to F, and def2-TZVP on heavier atoms without the main groups' f functions, with diffuse functions on N, chalcogens and halogens. Every structure, vibration and energy here is from DFT or beyond. ", "energies": "Final energies are single points by PySCF, in the def2-TZVPD basis with density fitting, in SMD's continuum of water at 25 °C, with SMD18's radii for Br and I and at least 2 Å for each metal. Elements past Kr have def2's scalar-relativistic core potentials, and there is no other relativity, no spin–orbit coupling and no counterpoise correction. The second continuum is C-PCM, with 1.2 times the van der Waals radii (1.32 Å for H, and at least 2.4 Å for metals) and no surface tensions. The values in a vacuum are on the same structures. There most ions with two or more negative charges don't bind their last electrons, which only the basis holds in. CCSD(T) is a composite estimate of its basis limit in a vacuum, with ωB97M-V's solvation energy added: Hartree–Fock in quadruple zeta, MP2's correlation extrapolated from triple and quadruple zeta (both by PySCF), and Psi4's DLPNO-CCSD(T) less its local MP2 in triple zeta, with its normal cut-offs, but for a tight one on pairs and looser ones on triples. The bases are jun-cc-pV(n+d)Z for H, B to F and Al to Cl, cc-pwCVnZ for the d block, and aug-cc-pwCVnZ less its highest diffuse shell for the heavier p block, with core potentials from Cu on. The d block's outer cores and the heavier p block's d shells are correlated, and other cores are frozen. On 14 small reactions of ours, the local approximation was 0.014 eV (0.6% of their mean size) from canonical CCSD(T) on average, and at most 0.04 eV (3%), and bound every complex a little too weakly.", "charges_and_bond_orders": "Charges, Wiberg's bond orders (both in intrinsic atomic orbitals) and frontier levels are ωB97M-V's in SMD. Atoms are numbered by their lines in that point's own structure, and angles are in degrees.", "free_energies": "A free energy adds to each method's energy the zero-point and thermal terms of a rigid rotor and harmonic oscillator, with Grimme's free-rotor entropy for soft modes, at 1 mol/L. Each state is the lowest arrangement that was found for it, with no symmetry number or entropy of conformers, so values are for one bond. Changes of conformer and of hydrogen bonds, the moves of protons away from an intermediate's centre or within the reactants' and products' complexes, and a metal's uptake of water are all taken to be fast.", "barriers_and_rates": "The barrier is the largest rise in free energy along the path, from the separate reactants, their complex, or any intermediate that is reached before that rise's top. B3LYP-D4, with estimated thermal terms, judges which minima off the path are so reached. But where such a minimum seemed deep enough to raise the barrier, and its way in lay within about 30 kJ/mol of that top, ωB97M-V at 25 °C settles it for all methods. Every method's barrier is along the path that is lowest by ωB97M-V, which needn't be its own lowest. Rates are Eyring's, with no tunnelling or recrossing. The continuum is that of pure water at 25 °C at every temperature, which is a rough stand-in for a hot or concentrated bath, and its own entropy is counted in the energy. Bringing molecules together costs a gas's entropy here, so a barrier from the separate reactants probably grows too fast with temperature, by roughly 15 kJ/mol in 100 K, and these rates give no reliable activation energy."}, "known_errors": "These calculations missed their check against measurements, in every method. On 31 measured rates of molecules in water, ωB97M-V's barriers are 13 kJ/mol (17%) off on average, which is over a hundredfold in rate. It orders 49 of 53 clearly different pairs of molecules' rates rightly, but its differences are about as far off as the measured ones are large. Against 19 etch rates of Si, Ge and their compounds, each taken as one site's barrier, it's 27 kJ/mol (30%) off, and orders only 16 of 21 clear pairs rightly, so it doesn't predict selectivities. Its 22 activation energies are 30 kJ/mol (51%) too low on average. No molecule tested an oxidation, fluoride's attack on Si, or any bond of Si or Ge but Si–O, and nothing tested HfO₂, ZrO₂, a low-k film or any III–V compound but AlN. For Si–O bonds, ωB97M-V's barriers are 13 kJ/mol (19%) too high on average for four methylsiloxanes with H₃O⁺ and OH⁻, but 30 (30%) too low against six etch rates of silica. In our own tests, three new searches in place of the one, with an earlier and less thorough way of following them up, moved 102 barriers by 4 kJ/mol (6%) on average, 13 of them by over 10, and by at most 26. Converging and vibrating the structures again in a triple-zeta basis on every atom moved 21 smaller cases' barriers by 1.2 kJ/mol (1.4%) on average, and by at most 4. The forces leave out the grid's response. Adding it, on a finer grid, moved 34 structures' free energies by 0.3 kJ/mol on average (0.4% of a typical barrier), and by at most 3.", "separate_reactants": {"about": "The zero of every level is the cluster alone at 1 mol/L, and the etchant together with its waters at 1 mol/L, each in the continuum.", "cluster": {"centre": "Si2", "centre's_charge": 1.86, "centre's_neighbours": [{"atoms": "Si2–O5", "group": "O(Si), which leaves", "length_ang": 1.635, "bond_order": 0.72, "charge": -1.02, "hydrogen_bonds_accepted": 0}, {"atoms": "Si2–C1", "group": "CH₃", "length_ang": 1.839, "bond_order": 0.8, "charge": -0.94, "angle_from_the_leaving_atom": 112}, {"atoms": "Si2–O3", "group": "OH", "length_ang": 1.648, "bond_order": 0.75, "charge": -0.91, "hydrogen_bonds_accepted": 0, "angle_from_the_leaving_atom": 110}, {"atoms": "Si2–O4", "group": "OH", "length_ang": 1.653, "bond_order": 0.74, "charge": -0.92, "hydrogen_bonds_accepted": 0, "angle_from_the_leaving_atom": 104}], "highest_filled_eV": -10.98, "lowest_empty_eV": 0.73}, "etchant_with_its_waters": {"molecules": "HF", "highest_filled_eV": -14.328}}, "mechanism": "associative: the centre takes a new group, and the bond breaks afterwards", "lowest_path_found": [{"point": "the reactants' complex", "molecules": "Si₂CH₈O₃ + HF", "free_energy_at_25_C_kJ_per_mol": {"ωB97M-V": 4.5, "PBE0-D3(BJ)": 0.7, "r²SCAN-D4": -0.1, "LC-ωPBE-D3(BJ)": 3.3, "CCSD(T)": 6.4, "ωB97M-V in C-PCM": 3.2}, "energy_without_thermal_terms_by_ωB97M-V_kJ_per_mol": -30.3, "centre": "Si2", "centre's_charge": 1.86, "centre's_neighbours": [{"atoms": "Si2–O5", "group": "O(Si), which leaves", "length_ang": 1.625, "bond_order": 0.74, "charge": -1.01, "hydrogen_bonds_accepted": 0}, {"atoms": "Si2–C1", "group": "CH₃", "length_ang": 1.834, "bond_order": 0.82, "charge": -0.94, "angle_from_the_leaving_atom": 112}, {"atoms": "Si2–O3", "group": "OH", "length_ang": 1.643, "bond_order": 0.77, "charge": -0.91, "hydrogen_bonds_accepted": 0, "angle_from_the_leaving_atom": 112}, {"atoms": "Si2–O4", "group": "OH", "length_ang": 1.673, "bond_order": 0.67, "charge": -0.85, "hydrogen_bonds_accepted": 1, "angle_from_the_leaving_atom": 103}]}, {"point": "saddle 1", "what": "Between the two ends of its descents, Si2–F7 forms and H11 moves from F7 to O4.", "unstable_mode_per_cm": "302i", "that_mode_mostly_changes": ["F7–H11", "Si2–F7"], "free_energy_at_25_C_kJ_per_mol": {"ωB97M-V": 96.6, "PBE0-D3(BJ)": 99.0, "r²SCAN-D4": 91.7, "LC-ωPBE-D3(BJ)": 98.8, "CCSD(T)": 108.1, "ωB97M-V in C-PCM": 102.0}, "energy_without_thermal_terms_by_ωB97M-V_kJ_per_mol": 54.2, "centre": "Si2", "centre's_charge": 1.84, "centre's_neighbours": [{"atoms": "Si2–O5", "group": "O(Si), which leaves", "length_ang": 1.65, "bond_order": 0.69, "charge": -1.03, "hydrogen_bonds_accepted": 0}, {"atoms": "Si2–C1", "group": "CH₃", "length_ang": 1.839, "bond_order": 0.83, "charge": -0.92, "angle_from_the_leaving_atom": 106}, {"atoms": "Si2–O3", "group": "OH", "length_ang": 1.643, "bond_order": 0.78, "charge": -0.89, "hydrogen_bonds_accepted": 0, "angle_from_the_leaving_atom": 101}, {"atoms": "Si2–O4", "group": "OH₂", "length_ang": 1.787, "bond_order": 0.49, "charge": -0.69, "hydrogen_bonds_accepted": 0, "angle_from_the_leaving_atom": 96}, {"atoms": "Si2–F7", "group": "F", "length_ang": 2.223, "bond_order": 0.2, "charge": -0.73, "hydrogen_bonds_accepted": 0, "angle_from_the_leaving_atom": 162}], "other_changing_bonds": [{"atoms": "O4–H11", "length_ang": 1.023, "bond_order": 0.64}, {"atoms": "F7–H11", "length_ang": 1.514, "bond_order": 0.15}]}, {"point": "intermediate 1", "what": "an adduct", "molecules": "Si₂CH₉O₃F", "free_energy_at_25_C_kJ_per_mol": {"ωB97M-V": 52.4, "PBE0-D3(BJ)": 56.3, "r²SCAN-D4": 49.0, "LC-ωPBE-D3(BJ)": 55.3, "CCSD(T)": 57.0, "ωB97M-V in C-PCM": 60.4}, "energy_without_thermal_terms_by_ωB97M-V_kJ_per_mol": 6.6, "centre": "Si2", "centre's_charge": 1.86, "centre's_neighbours": [{"atoms": "Si2–O5", "group": "O(Si), which leaves", "length_ang": 1.728, "bond_order": 0.58, "charge": -1.05, "hydrogen_bonds_accepted": 0}, {"atoms": "Si2–C1", "group": "CH₃", "length_ang": 1.865, "bond_order": 0.78, "charge": -0.94, "angle_from_the_leaving_atom": 98}, {"atoms": "Si2–O3", "group": "OH", "length_ang": 1.673, "bond_order": 0.74, "charge": -0.91, "hydrogen_bonds_accepted": 0, "angle_from_the_leaving_atom": 94}, {"atoms": "Si2–O4", "group": "OH₂", "length_ang": 1.86, "bond_order": 0.43, "charge": -0.66, "hydrogen_bonds_accepted": 0, "angle_from_the_leaving_atom": 82}, {"atoms": "Si2–F7", "group": "F", "length_ang": 1.711, "bond_order": 0.49, "charge": -0.65, "hydrogen_bonds_accepted": 0, "angle_from_the_leaving_atom": 162}]}, {"point": "saddle 2", "what": "Between the two ends of its descents, Si2–O5 breaks and H16 moves from O4 to O5.", "unstable_mode_per_cm": "1114i", "that_mode_mostly_changes": ["O5–H16", "O4–H16"], "free_energy_at_25_C_kJ_per_mol": {"ωB97M-V": 94.7, "PBE0-D3(BJ)": 91.6, "r²SCAN-D4": 84.0, "LC-ωPBE-D3(BJ)": 95.1, "CCSD(T)": 104.1, "ωB97M-V in C-PCM": 97.7}, "energy_without_thermal_terms_by_ωB97M-V_kJ_per_mol": 58.5, "centre": "Si2", "centre's_charge": 1.86, "centre's_neighbours": [{"atoms": "Si2–O5", "group": "O(Si), which leaves", "length_ang": 2.029, "bond_order": 0.32, "charge": -0.99, "hydrogen_bonds_accepted": 0}, {"atoms": "Si2–C1", "group": "CH₃", "length_ang": 1.848, "bond_order": 0.81, "charge": -0.93, "angle_from_the_leaving_atom": 93}, {"atoms": "Si2–O3", "group": "OH", "length_ang": 1.65, "bond_order": 0.77, "charge": -0.9, "hydrogen_bonds_accepted": 0, "angle_from_the_leaving_atom": 89}, {"atoms": "Si2–O4", "group": "OH₂", "length_ang": 1.77, "bond_order": 0.53, "charge": -0.76, "hydrogen_bonds_accepted": 0, "angle_from_the_leaving_atom": 71}, {"atoms": "Si2–F7", "group": "F", "length_ang": 1.663, "bond_order": 0.55, "charge": -0.63, "hydrogen_bonds_accepted": 0, "angle_from_the_leaving_atom": 161}], "other_changing_bonds": [{"atoms": "O4–H16", "length_ang": 1.145, "bond_order": 0.47}, {"atoms": "O5–H16", "length_ang": 1.292, "bond_order": 0.33}]}, {"point": "the products' complex", "molecules": "SiCH₅O₂F + SiH₄O", "free_energy_at_25_C_kJ_per_mol": {"ωB97M-V": -10.5, "PBE0-D3(BJ)": -11.7, "r²SCAN-D4": -14.8, "LC-ωPBE-D3(BJ)": -8.4, "CCSD(T)": -8.5, "ωB97M-V in C-PCM": -7.4}, "energy_without_thermal_terms_by_ωB97M-V_kJ_per_mol": -46.6, "centre": "Si2", "centre's_charge": 1.91, "centre's_neighbours": [{"atoms": "Si2–O5", "group": "OH(Si), which leaves", "length_ang": 3.724, "bond_order": 0, "charge": -0.88, "hydrogen_bonds_accepted": 1}, {"atoms": "Si2–C1", "group": "CH₃", "length_ang": 1.835, "bond_order": 0.81, "charge": -0.95}, {"atoms": "Si2–O3", "group": "OH", "length_ang": 1.636, "bond_order": 0.78, "charge": -0.91, "hydrogen_bonds_accepted": 0}, {"atoms": "Si2–O4", "group": "OH", "length_ang": 1.629, "bond_order": 0.79, "charge": -0.93, "hydrogen_bonds_accepted": 0}, {"atoms": "Si2–F7", "group": "F", "length_ang": 1.63, "bond_order": 0.6, "charge": -0.6, "hydrogen_bonds_accepted": 0}]}], "barrier": {"at_25_C_kJ_per_mol": {"ωB97M-V": 96.6, "PBE0-D3(BJ)": 99.0, "r²SCAN-D4": 91.8, "LC-ωPBE-D3(BJ)": 98.8, "CCSD(T)": 108.1, "ωB97M-V in C-PCM": 102.0}, "range_over_the_methods_kJ_per_mol": 16.3, "that_range_as_percent_of_ωB97M-V's_barrier": 17, "by_ωB97M-V_it_runs": "from the separate reactants to saddle 1", "its_parts_by_ωB97M-V_kJ_per_mol": {"energy_in_a_vacuum": 65.8, "the_continuum": -11.7, "zero_point_energy": 10.5, "thermal_enthalpy": -3.8, "minus_T_times_entropy": 35.8}, "the_same_rise_by_the_structures'_B3LYP-D4_kJ_per_mol": 102.3}, "rates": [{"celsius": 25, "barrier_by_ωB97M-V_kJ_per_mol": 96.6, "log10_of_the_rate_per_second_with_1_mol_per_L_of_etchant": {"ωB97M-V": -4.1, "PBE0-D3(BJ)": -4.6, "r²SCAN-D4": -3.3, "LC-ωPBE-D3(BJ)": -4.5, "CCSD(T)": -6.1, "ωB97M-V in C-PCM": -5.1}, "log10_of_the_dilute_rate_constant_from_the_separate_reactants_by_ωB97M-V_L_per_mol_s": -4.1}, {"celsius": 80, "barrier_by_ωB97M-V_kJ_per_mol": 103.4, "log10_of_the_rate_per_second_with_1_mol_per_L_of_etchant": {"ωB97M-V": -2.4, "PBE0-D3(BJ)": -2.8, "r²SCAN-D4": -1.7, "LC-ωPBE-D3(BJ)": -2.8, "CCSD(T)": -4.1, "ωB97M-V in C-PCM": -3.2}}], "net_reaction": {"about": "That bond's reaction with the neutral reagent, between separate molecules in the continuum with no explicit water, each at 1 mol/L but for water, which is pure. Against eight measured equilibria, ωB97M-V's net reactions are 28 kJ/mol (109%) too favourable for the four in which HF replaces a borate's OH, and 6 (47%) off on average for the rest. Against the NBS tables (Wagman et al., J. Phys. Chem. Ref. Data 11, Suppl. 2, 1982), ωB97M-V in SMD hydrates a lone HF 14 kJ/mol (43%) too weakly, and a water 4 kJ/mol (16%) too strongly, which by itself makes the side with HF too high.", "smiles": "C[Si](O)(O)O[SiH3] + F >> C[Si](O)(O)F + O[SiH3]", "free_energy_at_25_C_kJ_per_mol": {"ωB97M-V": -34.7, "PBE0-D3(BJ)": -32.7, "r²SCAN-D4": -36.9, "LC-ωPBE-D3(BJ)": -32.0, "CCSD(T)": -32.4, "ωB97M-V in C-PCM": -31.3}, "energy_without_thermal_terms_by_ωB97M-V_kJ_per_mol": -27.6}, "other_saddles_or_held_points": {"about": "These are the structures' own B3LYP-D4 energies, with no thermal terms, above the reactants' complex. None is on the paths above.", "list": [{"between": ["the products' complex", "an adduct"], "is_a_saddle": true, "energy_kJ_per_mol": 87.4, "changing_bonds_ang": ["Si–O 1.97"]}, {"between": ["an adduct", "a side reaction's product"], "is_a_saddle": true, "energy_kJ_per_mol": 99.5, "changing_bonds_ang": ["Si–F 2.04", "Si–F 1.95"]}, {"between": ["the reactants' complex", "a side reaction's product"], "is_a_saddle": true, "energy_kJ_per_mol": 115.2, "changing_bonds_ang": ["Si–F 2.16", "O–H 1.03", "F–H 1.47"]}, {"between": ["the reactants' complex", "the products' complex"], "is_a_saddle": true, "energy_kJ_per_mol": 130.7, "changing_bonds_ang": ["Si–F 2.12", "O–H 1.04", "F–H 1.44"]}]}, "starts_in_the_search": 13243, "series": ["Si–OSiH₃, with OH or CH₃ on the centre, in which what changes is the number of CH₃ groups on the centre", "Si(OH)₂R–OSiH₃, in which what changes is the group R on the centre", "Si(CH₃)(OH)₂–OSiH₃ with each etchant"], "structures_ang": {"the separate cluster": ["C -0.397 -0.706 -1.971", "Si 0.187 -0.639 -0.228", "O 1.637 -1.423 -0.179", "O -0.876 -1.294 0.856", "O 0.368 0.902 0.288", "Si 0.000 2.008 1.450", "H -0.552 -1.749 -2.290", "H -1.351 -0.166 -2.078", "H 0.341 -0.245 -2.646", "H 2.095 -1.509 0.671", "H -1.137 -2.221 0.750", "H 0.542 1.575 2.761", "H 0.614 3.298 1.059", "H -1.471 2.168 1.558"], "the reactants' complex": ["C 1.518 0.160 -1.852", "Si 0.759 -0.204 -0.222", "O 1.522 -1.511 0.415", "O 0.882 1.082 0.841", "O -0.846 -0.429 -0.335", "Si -2.327 -0.766 0.301", "F -1.011 2.222 2.000", "H 1.420 -0.705 -2.527", "H 1.024 1.026 -2.320", "H 2.589 0.390 -1.739", "H 1.279 -1.826 1.299", "H -0.261 1.786 1.551", "H -2.205 -1.055 1.750", "H -2.882 -1.948 -0.398", "H -3.216 0.400 0.094", "H 1.756 1.377 1.142"], "saddle 1": ["C 1.797 0.621 -0.894", "Si 0.411 0.147 0.218", "O 0.473 -1.171 1.198", "O -0.383 1.575 0.941", "O -0.854 -0.260 -0.760", "Si -2.070 -1.349 -0.953", "F 1.627 1.037 1.853", "H 1.800 1.711 -1.048", "H 1.677 0.134 -1.874", "H 2.767 0.337 -0.463", "H 0.297 1.742 1.687", "H -1.315 1.571 1.228", "H -2.965 -1.348 0.231", "H -1.519 -2.713 -1.143", "H -2.843 -0.957 -2.155", "H 1.100 -1.076 1.933"], "intermediate 1": ["C 0.934 0.104 1.480", "Si -0.655 -0.414 0.652", "O -1.067 -2.022 0.448", "O -1.877 0.914 0.202", "O -0.165 -0.203 -0.991", "Si 1.125 0.156 -1.919", "F -1.578 -0.381 2.092", "H 1.812 -0.321 0.968", "H 0.968 -0.191 2.539", "H 1.029 1.202 1.434", "H -0.788 -2.374 -0.410", "H -2.501 1.320 0.829", "H 1.673 1.502 -1.598", "H 0.705 0.147 -3.343", "H 2.217 -0.838 -1.743", "H -1.830 1.399 -0.640"], "saddle 2": ["C 1.487 0.934 -0.327", "Si -0.262 0.787 -0.905", "O -0.709 -0.231 -2.124", "O -1.498 1.357 0.225", "O -0.680 -0.685 0.427", "Si 0.105 -1.773 1.376", "F -0.402 2.158 -1.837", "H 1.510 1.308 0.710", "H 2.057 1.631 -0.958", "H 1.990 -0.044 -0.341", "H -0.837 -1.153 -1.855", "H -2.333 1.762 -0.069", "H -0.883 -2.694 1.994", "H 1.052 -2.561 0.545", "H 0.870 -1.102 2.460", "H -1.468 0.307 0.680"], "the products' complex": ["C -0.939 -1.797 -0.265", "Si -1.634 -0.246 0.427", "O -3.052 -0.566 1.176", "O -0.672 0.562 1.464", "O 1.811 1.163 0.567", "Si 2.311 1.085 -1.025", "F -1.949 0.764 -0.813", "H 0.006 -1.596 -0.794", "H -1.643 -2.256 -0.978", "H -0.738 -2.519 0.542", "H 0.242 0.809 1.176", "H 2.466 1.299 1.270", "H 2.943 2.361 -1.434", "H 3.272 -0.028 -1.215", "H 1.071 0.842 -1.791", "H -3.497 0.124 1.693"]}, "run_times": ["search by a learned potential (OrbMol-v2) plus a model of solvation, 2 runs (14 to 16 atoms): 100 to 899 s each on 16 vCPUs (AMD EPYC, Intel Xeon).", "convergence of saddles, with the descents to their ends, by B3LYP-D4 in C-PCM water, in PySCF, 7 runs (16 atoms): 156 to 505 s each on 4 vCPUs (AMD EPYC, Intel Xeon).", "relaxation of the lowest candidates by B3LYP-D4 in C-PCM water, in PySCF, 8 runs (2 to 16 atoms): 12 to 250 s each on 4 vCPUs (AMD EPYC, Intel Xeon).", "vibrations by B3LYP-D4 in C-PCM water, in PySCF, 5 runs (16 atoms): 128 to 208 s each on 16 vCPUs (AMD EPYC, Intel Xeon).", "def2-TZVPD single points in PySCF, in four functionals in SMD water, and in ωB97M-V also in C-PCM and a vacuum, 10 runs (2 to 16 atoms): 11 to 276 s each on 4 vCPUs (AMD EPYC, Intel Xeon).", "vibrations by B3LYP-D4 in C-PCM water, in PySCF, 4 runs (2 to 14 atoms): 7 to 393 s each on 4 vCPUs (AMD EPYC, Intel Xeon).", "search by a learned potential (OrbMol-v2) plus a model of solvation, 3 runs (2 to 10 atoms): 11 to 195 s each on 4 vCPUs (AMD EPYC)."]}